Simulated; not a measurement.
{"material": "amorphous Dy₂Ti₂O₇ on Ge₇Sn", "family": "amorphous insulators on silicon, germanium and other cubic channels", "design": {"channel": "Ge7Sn", "host": "Dy", "guest": "Ti", "share": 0.5, "nitrogen": 0}, "what": "one periodic stack of amorphous Dy₂Ti₂O₇ and Ge₇Sn(001), with two interfaces", "formula": "Dy24Sn12Ti24Ge76O100", "method": "A stack is periodic, with two abrupt interfaces on Ge₇Sn(001), and has no native oxide, interlayer, hydrogen or fixed charge. The insulator has just enough extra anions to take the electrons of the faces' cut bonds. The channel is an unstrained, ordered cell of eight atoms, and not a random alloy. The insulator was melted and quenched between the faces by the learned potential PET-MAD, with every mass set to 25 u, under restraints that keep the channel whole, its back bonds free of anions, the anions apart and the film unpolarised. Then r²SCAN relaxed it for up to about eight steps at one k-point, with the channel's inner planes held, and lined up the two sides by the potentials at their atoms. The insulator's edges are medians over 6 cells of the glass alone, which PET-MAD quenched and r²SCAN relaxed. They are from PBE0 with 1/ε∞ of exact exchange, in one snapshot of PET-MAD's zero-point and 300 K vibrations. The channel's edges are HSE06's at r²SCAN's lattice, with the valence edge raised as spin–orbit coupling raises r²SCAN's. The code is our DFT code, but for the channel's lattice and spin–orbit shift and the glass's ε∞, which are VASP's.", "check_against_measurements": {"summary": "This method failed its check, against internal photoemission from one group on 12 channels and photoemission from seven groups on silicon. Between channels, a change in the insulator's conduction edge over the channel's valence edge was 0.68 eV off (root mean square), where 0.5 was allowed and predicting no change gives 0.70. A change of insulator was 0.69 eV off for electrons, against 0.64, and 0.87 for holes, against 0.92. Without silica, both were about twice as far off as predicting no change. Against internal photoemission, the conduction edges of insulators other than silica lay 0.5 eV too low on silicon, on average, and 0.5 eV too high on germanium. Barriers for holes were 0.7 eV too high on average, and Al₂O₃'s and HfO₂'s on silicon 0.9 to 2.3 eV too high. Nine of the alloy channels weren't compared, SiGe among them. The channel's gap, which the barrier for electrons subtracts, is unchecked, as are the density, the permittivity and the bonds.", "properties": {}}, "known_limit": "Where our DFT code holds a lanthanide's 4f shell in the core, it uses pslibrary's PAW files with an added f projector. That projector was set by agreement with VASP, so a repeat in VASP isn't wholly independent.", "caveats": ["The potential feels no long-range field, and it sets where the ions near the interface end up, and so the interface's dipole. Melting eight pairs again in r²SCAN moved their mean barriers by up to 0.7 eV, and the standard errors leave that out.", "A stack has a gap if r²SCAN gives it over 0.3 eV at its one k-point. The others are averaged in, and the mean is unsound if they are the majority.", "The learned potential treated Dy as Y. DFT has Dy with its 4f shell in the core, so the edges leave out any 4f levels.", "By our own rule, a cell is partly crystallised if its cations' strongest Bragg peak is over half a perfect crystal's. Glassy ones have 0.15 to 0.4 of it, and some lie between.", "The hybrid's gaps of these glasses can miss those of real films by about 2 eV either way. Silica's is 9.9 eV against a measured 8.9 (Afanas'ev and Stesmans, 2000)."], "caution": "Some of these results are doubtful; see the notes after them.", "this_stack": {"electron_barrier_ev": 1.715, "hole_barrier_ev": 3.385, "r2scan_gap_at_one_k_point_ev": 0.359}, "mean_of_all_stacks": {"electron_barrier_ev": 2.353, "hole_barrier_ev": 2.746, "percent_with_a_gap": 90.0}, "partly_crystallised": false, "strongest_bragg_peak_of_the_cations": 0.188, "mean_atom_of_the_channel_faces": {"bonds_to_insulator_anions": 2.188, "bonds_to_insulator_cations": 0.0, "bonds_along_the_face": 0.0, "share_with_under_four_bonds": 0.0}, "largest_force_left_ev_angstrom": 0.104, "quench_ps": 14.4, "structure_from_learned_potential": {"lattice_angstrom": [[11.592, 0.0, 0.0], [0.0, 11.592, 0.0], [0.0, 0.0, 32.514]], "sites_fractional": [["Ge", 0.0033, 0.9973, 0.4472], ["Ge", 0.2082, 0.2279, 0.4504], ["Ge", 0.0011, 0.4831, 0.4602], ["Ge", 0.2852, 0.7547, 0.4473], ["Ge", 0.4923, 0.9647, 0.446], ["Ge", 0.7559, 0.3405, 0.4694], ["Ge", 0.5723, 0.5531, 0.4606], ["Ge", 0.7476, 0.7725, 0.4348], ["Ge", 0.1164, 0.3758, 0.405], ["Sn", 0.3757, 0.129, 0.4083], ["Ge", 0.1339, 0.8698, 0.4048], ["Sn", 0.3962, 0.6012, 0.4039], ["Ge", 0.6273, 0.3869, 0.4063], ["Sn", 0.8457, 0.1416, 0.413], ["Ge", 0.6206, 0.8819, 0.3917], ["Sn", 0.8905, 0.6204, 0.4065], ["Ge", 0.9932, 0.2473, 0.3601], ["Ge", 0.2499, 0.9988, 0.3587], ["Ge", 0.0094, 0.7535, 0.3582], ["Ge", 0.2449, 0.4913, 0.3587], ["Ge", 0.5067, 0.2554, 0.3599], ["Ge", 0.7536, 0.0069, 0.3556], ["Ge", 0.4982, 0.7476, 0.3546], ["Ge", 0.7531, 0.4993, 0.3582], ["Ge", 0.125, 0.125, 0.3134], ["Ge", 0.375, 0.375, 0.3134], ["Ge", 0.125, 0.625, 0.3134], ["Ge", 0.375, 0.875, 0.3134], ["Ge", 0.625, 0.125, 0.3134], ["Ge", 0.875, 0.375, 0.3134], ["Ge", 0.625, 0.625, 0.3134], ["Ge", 0.875, 0.875, 0.3134], ["Ge", 0.0041, 0.9959, 0.2703], ["Ge", 0.2459, 0.2541, 0.2703], ["Ge", 0.0041, 0.4959, 0.2703], ["Ge", 0.2459, 0.7541, 0.2703], ["Ge", 0.5041, 0.9959, 0.2703], ["Ge", 0.7459, 0.2541, 0.2703], ["Ge", 0.5041, 0.4959, 0.2703], ["Ge", 0.7459, 0.7541, 0.2703], ["Ge", 0.125, 0.375, 0.2243], ["Sn", 0.375, 0.125, 0.2243], ["Ge", 0.125, 0.875, 0.2243], ["Sn", 0.375, 0.625, 0.2243], ["Ge", 0.625, 0.375, 0.2243], ["Sn", 0.875, 0.125, 0.2243], ["Ge", 0.625, 0.875, 0.2243], ["Sn", 0.875, 0.625, 0.2243], ["Ge", 0.0041, 0.2541, 0.1783], ["Ge", 0.2459, 0.9959, 0.1783], ["Ge", 0.0041, 0.7541, 0.1783], ["Ge", 0.2459, 0.4959, 0.1783], ["Ge", 0.5041, 0.2541, 0.1783], ["Ge", 0.7459, 0.9959, 0.1783], ["Ge", 0.5041, 0.7541, 0.1783], ["Ge", 0.7459, 0.4959, 0.1783], ["Ge", 0.125, 0.125, 0.1352], ["Ge", 0.375, 0.375, 0.1352], ["Ge", 0.125, 0.625, 0.1352], ["Ge", 0.375, 0.875, 0.1352], ["Ge", 0.625, 0.125, 0.1352], ["Ge", 0.875, 0.375, 0.1352], ["Ge", 0.625, 0.625, 0.1352], ["Ge", 0.875, 0.875, 0.1352], ["Ge", 0.9999, 0.9969, 0.0911], ["Ge", 0.2524, 0.2488, 0.09], ["Ge", 0.0, 0.4995, 0.0913], ["Ge", 0.2439, 0.7598, 0.0906], ["Ge", 0.5011, 0.9922, 0.0899], ["Ge", 0.7443, 0.2573, 0.0937], ["Ge", 0.4938, 0.5036, 0.0937], ["Ge", 0.7379, 0.761, 0.0903], ["Ge", 0.129, 0.3762, 0.0487], ["Sn", 0.3721, 0.1155, 0.0391], ["Ge", 0.1258, 0.8877, 0.0434], ["Sn", 0.3769, 0.635, 0.0437], ["Ge", 0.62, 0.3828, 0.0529], ["Sn", 0.8683, 0.1293, 0.0461], ["Ge", 0.6328, 0.8925, 0.041], ["Sn", 0.8721, 0.6342, 0.0435], ["Ge", 0.0035, 0.2684, 0.0021], ["Ge", 0.1972, 0.036, 0.9911], ["Ge", 0.0245, 0.7481, 0.9971], ["Ge", 0.2184, 0.521, 0.0018], ["Ge", 0.532, 0.2464, 0.0053], ["Ge", 0.7441, 0.054, 0.9833], ["Ge", 0.5247, 0.7427, 0.9959], ["Ge", 0.7173, 0.5099, 0.0029], ["O", 0.5603, 0.9831, 0.4951], ["O", 0.5556, 0.173, 0.7237], ["O", 0.7182, 0.0764, 0.6751], ["O", 0.9221, 0.2095, 0.7994], ["O", 0.9442, 0.2041, 0.6739], ["O", 0.1235, 0.6838, 0.5714], ["O", 0.1188, 0.821, 0.6453], ["Ti", 0.8404, 0.9051, 0.5242], ["O", 0.6193, 0.3007, 0.6507], ["O", 0.1163, 0.3941, 0.5981], ["Ti", 0.7124, 0.1127, 0.7279], ["O", 0.6378, 0.7827, 0.8809], ["O", 0.1753, 0.3737, 0.6818], ["O", 0.2656, 0.5398, 0.8497], ["Dy", 0.0058, 0.544, 0.9371], ["Dy", 0.1103, 0.0899, 0.5334], ["Dy", 0.5404, 0.7814, 0.5213], ["O", 0.3982, 0.7392, 0.8577], ["Ti", 0.1191, 0.4725, 0.722], ["O", 0.134, 0.3495, 0.8299], ["O", 0.1387, 0.6815, 0.8077], ["O", 0.6256, 0.9109, 0.7317], ["O", 0.2101, 0.5208, 0.9464], ["O", 0.3946, 0.3287, 0.6162], ["Ti", 0.4643, 0.352, 0.9134], ["Dy", 0.7639, 0.7947, 0.7687], ["O", 0.771, 0.269, 0.517], ["Ti", 0.587, 0.0493, 0.5484], ["Ti", 0.0766, 0.8271, 0.5916], ["Dy", 0.6408, 0.6141, 0.9132], ["O", 0.7278, 0.7999, 0.538], ["O", 0.6219, 0.795, 0.6405], ["O", 0.4683, 0.2603, 0.8148], ["O", 0.4645, 0.5218, 0.7871], ["O", 0.7877, 0.55, 0.5665], ["O", 0.9476, 0.4624, 0.8095], ["O", 0.6827, 0.552, 0.846], ["O", 0.4592, 0.333, 0.9686], ["Dy", 0.0168, 0.0569, 0.9179], ["Ti", 0.6405, 0.5197, 0.549], ["O", 0.2456, 0.6833, 0.4935], ["O", 0.9277, 0.9209, 0.8879], ["Dy", 0.8384, 0.4484, 0.7433], ["O", 0.5871, 0.6524, 0.5794], ["O", 0.5423, 0.9292, 0.5758], ["O", 0.1725, 0.9391, 0.5723], ["O", 0.9251, 0.8216, 0.727], ["O", 0.0331, 0.5741, 0.871], ["O", 0.176, 0.9754, 0.9429], ["O", 0.8654, 0.69, 0.8232], ["Dy", 0.008, 0.6996, 0.6825], ["O", 0.016, 0.9198, 0.8015], ["O", 0.7102, 0.4451, 0.954], ["O", 0.0907, 0.153, 0.9786], ["O", 0.0273, 0.7332, 0.9434], ["O", 0.6874, 0.9422, 0.9544], ["Ti", 0.5352, 0.2602, 0.5968], ["O", 0.8472, 0.1094, 0.9441], ["O", 0.598, 0.2896, 0.8947], ["O", 0.8648, 0.0451, 0.7487], ["O", 0.9235, 0.8529, 0.574], ["O", 0.3141, 0.1503, 0.7566], ["O", 0.3977, 0.8745, 0.6371], ["Ti", 0.8492, 0.5525, 0.851], ["O", 0.5113, 0.5779, 0.5107], ["O", 0.725, 0.6105, 0.7542], ["O", 0.8176, 0.8719, 0.4675], ["O", 0.9303, 0.6555, 0.6252], ["O", 0.4062, 0.901, 0.7977], ["Ti", 0.4791, 0.8565, 0.7518], ["O", 0.8354, 0.5923, 0.9051], ["Ti", 0.483, 0.7456, 0.616], ["Dy", 0.7331, 0.9526, 0.8896], ["Dy", 0.004, 0.7858, 0.8501], ["O", 0.6342, 0.6994, 0.4639], ["O", 0.2332, 0.1007, 0.6678], ["Dy", 0.4025, 0.0849, 0.8182], ["O", 0.6411, 0.6391, 0.9849], ["O", 0.9484, 0.3576, 0.9616], ["O", 0.3856, 0.7545, 0.5641], ["Dy", 0.1019, 0.2415, 0.6388], ["Ti", 0.0189, 0.9384, 0.7485], ["O", 0.6941, 0.4773, 0.4912], ["Ti", 0.9681, 0.3143, 0.8361], ["Ti", 0.4967, 0.249, 0.6815], ["O", 0.028, 0.5036, 0.5123], ["O", 0.1192, 0.1022, 0.4619], ["O", 0.4574, 0.153, 0.5601], ["O", 0.5397, 0.9844, 0.8568], ["Ti", 0.9588, 0.1971, 0.7316], ["O", 0.761, 0.035, 0.5376], ["O", 0.4627, 0.7231, 0.9466], ["O", 0.3957, 0.7294, 0.7373], ["O", 0.215, 0.4835, 0.7674], ["O", 0.4123, 0.3718, 0.7021], ["Dy", 0.3282, 0.0426, 0.6087], ["Dy", 0.3362, 0.6253, 0.9077], ["O", 0.6821, 0.1217, 0.7884], ["O", 0.3045, 0.5231, 0.5719], ["Ti", 0.525, 0.8304, 0.8452], ["Dy", 0.5657, 0.9638, 0.6671], ["Dy", 0.7786, 0.2851, 0.9261], ["O", 0.04, 0.2236, 0.8837], ["O", 0.9917, 0.9608, 0.5014], ["Dy", 0.7679, 0.7243, 0.5983], ["O", 0.4713, 0.1251, 0.6445], ["O", 0.8376, 0.2987, 0.6053], ["Dy", 0.2871, 0.7831, 0.6846], ["Dy", 0.9846, 0.5207, 0.5771], ["O", 0.0807, 0.5988, 0.0059], ["O", 0.4792, 0.5069, 0.9047], ["O", 0.9621, 0.147, 0.5643], ["O", 0.2203, 0.256, 0.5037], ["Ti", 0.8143, 0.1914, 0.5625], ["Ti", 0.6207, 0.5525, 0.792], ["O", 0.5765, 0.7549, 0.795], ["O", 0.2403, 0.1166, 0.8488], ["O", 0.9024, 0.3634, 0.457], ["O", 0.8411, 0.3674, 0.8672], ["O", 0.7902, 0.2524, 0.7254], ["Ti", 0.794, 0.289, 0.6595], ["O", 0.1845, 0.6041, 0.6883], ["O", 0.6792, 0.4079, 0.7831], ["O", 0.6536, 0.1864, 0.9768], ["O", 0.6612, 0.1556, 0.5868], ["O", 0.0131, 0.341, 0.7388], ["O", 0.3215, 0.3016, 0.8969], ["O", 0.3934, 0.9498, 0.7133], ["O", 0.169, 0.8974, 0.7279], ["Dy", 0.3711, 0.3554, 0.7682], ["O", 0.7776, 0.131, 0.8605], ["Dy", 0.6511, 0.2726, 0.8292], ["Ti", 0.8164, 0.0673, 0.8097], ["Dy", 0.2693, 0.3387, 0.5607], ["O", 0.4034, 0.6483, 0.648], ["Ti", 0.126, 0.5328, 0.8257], ["Ti", 0.2477, 0.0505, 0.7205], ["Ti", 0.1961, 0.2489, 0.8685], ["Dy", 0.3126, 0.4784, 0.6503], ["O", 0.0828, 0.0951, 0.7354], ["O", 0.207, 0.1725, 0.586], ["O", 0.4034, 0.8465, 0.4676], ["O", 0.9863, 0.5585, 0.7252], ["O", 0.5824, 0.3851, 0.5674], ["O", 0.7747, 0.9208, 0.8194], ["Dy", 0.3351, 0.6633, 0.7986], ["O", 0.8205, 0.4272, 0.6753], ["Ti", 0.27, 0.6577, 0.5485]]}, "structure_after_r2scan": {"lattice_angstrom": [[11.592, 0.0, 0.0], [0.0, 11.592, 0.0], [0.0, 0.0, 32.514]], "sites_fractional": [["Ge", 0.0047, 0.0046, 0.4447], ["Ge", 0.2119, 0.2298, 0.4475], ["Ge", 0.005, 0.4811, 0.461], ["Ge", 0.281, 0.7675, 0.4448], ["Ge", 0.4961, 0.9678, 0.4433], ["Ge", 0.757, 0.3504, 0.4652], ["Ge", 0.5671, 0.5575, 0.4543], ["Ge", 0.7502, 0.7743, 0.4325], ["Ge", 0.1173, 0.3764, 0.4043], ["Sn", 0.3791, 0.132, 0.4068], ["Ge", 0.1311, 0.8771, 0.4037], ["Sn", 0.3879, 0.6133, 0.4034], ["Ge", 0.6315, 0.3934, 0.4051], ["Sn", 0.8423, 0.1407, 0.4127], ["Ge", 0.6237, 0.8842, 0.3899], ["Sn", 0.8954, 0.6225, 0.4079], ["Ge", 0.9916, 0.2458, 0.3598], ["Ge", 0.2514, 0.0004, 0.3575], ["Ge", 0.011, 0.7545, 0.3574], ["Ge", 0.2461, 0.4926, 0.3579], ["Ge", 0.5099, 0.2599, 0.3591], ["Ge", 0.7572, 0.0095, 0.3541], ["Ge", 0.4994, 0.7492, 0.3537], ["Ge", 0.7579, 0.5032, 0.3577], ["Ge", 0.125, 0.125, 0.3134], ["Ge", 0.375, 0.375, 0.3134], ["Ge", 0.125, 0.625, 0.3134], ["Ge", 0.375, 0.875, 0.3134], ["Ge", 0.625, 0.125, 0.3134], ["Ge", 0.875, 0.375, 0.3134], ["Ge", 0.625, 0.625, 0.3134], ["Ge", 0.875, 0.875, 0.3134], ["Ge", 0.0041, 0.9959, 0.2703], ["Ge", 0.2459, 0.2541, 0.2703], ["Ge", 0.0041, 0.4959, 0.2703], ["Ge", 0.2459, 0.7541, 0.2703], ["Ge", 0.5041, 0.9959, 0.2703], ["Ge", 0.7459, 0.2541, 0.2703], ["Ge", 0.5041, 0.4959, 0.2703], ["Ge", 0.7459, 0.7541, 0.2703], ["Ge", 0.125, 0.375, 0.2243], ["Sn", 0.375, 0.125, 0.2243], ["Ge", 0.125, 0.875, 0.2243], ["Sn", 0.375, 0.625, 0.2243], ["Ge", 0.625, 0.375, 0.2243], ["Sn", 0.875, 0.125, 0.2243], ["Ge", 0.625, 0.875, 0.2243], ["Sn", 0.875, 0.625, 0.2243], ["Ge", 0.0041, 0.2541, 0.1783], ["Ge", 0.2459, 0.9959, 0.1783], ["Ge", 0.0041, 0.7541, 0.1783], ["Ge", 0.2459, 0.4959, 0.1783], ["Ge", 0.5041, 0.2541, 0.1783], ["Ge", 0.7459, 0.9959, 0.1783], ["Ge", 0.5041, 0.7541, 0.1783], ["Ge", 0.7459, 0.4959, 0.1783], ["Ge", 0.125, 0.125, 0.1352], ["Ge", 0.375, 0.375, 0.1352], ["Ge", 0.125, 0.625, 0.1352], ["Ge", 0.375, 0.875, 0.1352], ["Ge", 0.625, 0.125, 0.1352], ["Ge", 0.875, 0.375, 0.1352], ["Ge", 0.625, 0.625, 0.1352], ["Ge", 0.875, 0.875, 0.1352], ["Ge", 0.9974, 0.0005, 0.0914], ["Ge", 0.2535, 0.2482, 0.0901], ["Ge", 0.0041, 0.4956, 0.0922], ["Ge", 0.2455, 0.7593, 0.0905], ["Ge", 0.5018, 0.9894, 0.0891], ["Ge", 0.7453, 0.2551, 0.0933], ["Ge", 0.4935, 0.5031, 0.0933], ["Ge", 0.7341, 0.762, 0.0911], ["Ge", 0.1333, 0.3764, 0.048], ["Sn", 0.3738, 0.1157, 0.0381], ["Ge", 0.1232, 0.889, 0.0453], ["Sn", 0.3797, 0.6363, 0.0422], ["Ge", 0.6196, 0.3806, 0.0528], ["Sn", 0.8698, 0.1318, 0.0432], ["Ge", 0.6364, 0.8943, 0.0392], ["Sn", 0.8669, 0.6265, 0.049], ["Ge", 0.0093, 0.2694, 0.0012], ["Ge", 0.1958, 0.033, 0.9918], ["Ge", 0.0132, 0.7439, 0.0057], ["Ge", 0.22, 0.5235, 0.0015], ["Ge", 0.5373, 0.2437, 0.0043], ["Ge", 0.7481, 0.0496, 0.9806], ["Ge", 0.5298, 0.742, 0.9948], ["Ge", 0.7185, 0.5098, 0.0046], ["O", 0.5667, 0.9853, 0.4924], ["O", 0.5609, 0.2104, 0.7227], ["O", 0.7103, 0.0669, 0.6787], ["O", 0.93, 0.2112, 0.7947], ["O", 0.9537, 0.2223, 0.6654], ["O", 0.1392, 0.6936, 0.57], ["O", 0.1165, 0.8177, 0.644], ["Ti", 0.8479, 0.9068, 0.5214], ["O", 0.6383, 0.3125, 0.6451], ["O", 0.1378, 0.3934, 0.6002], ["Ti", 0.7118, 0.1419, 0.7249], ["O", 0.6463, 0.7748, 0.8768], ["O", 0.1923, 0.3688, 0.6819], ["O", 0.2649, 0.5369, 0.8507], ["Dy", 0.006, 0.5572, 0.9387], ["Dy", 0.1186, 0.0929, 0.5302], ["Dy", 0.5439, 0.7847, 0.5169], ["O", 0.4048, 0.7275, 0.8551], ["Ti", 0.137, 0.4718, 0.721], ["O", 0.1361, 0.3511, 0.831], ["O", 0.1409, 0.6745, 0.8044], ["O", 0.6201, 0.8736, 0.7262], ["O", 0.2108, 0.5284, 0.9459], ["O", 0.4087, 0.3276, 0.6127], ["Ti", 0.4756, 0.3442, 0.9109], ["Dy", 0.7589, 0.7816, 0.7614], ["O", 0.7602, 0.2688, 0.5115], ["Ti", 0.6005, 0.0527, 0.5444], ["Ti", 0.083, 0.8303, 0.5893], ["Dy", 0.6444, 0.6113, 0.9135], ["O", 0.7295, 0.8072, 0.5353], ["O", 0.625, 0.793, 0.6354], ["O", 0.4885, 0.247, 0.8102], ["O", 0.478, 0.5053, 0.7845], ["O", 0.7877, 0.5539, 0.5614], ["O", 0.9557, 0.4591, 0.8108], ["O", 0.6861, 0.5439, 0.8452], ["O", 0.4669, 0.3256, 0.9655], ["Dy", 0.0194, 0.0474, 0.9169], ["Ti", 0.6419, 0.5254, 0.5421], ["O", 0.245, 0.6893, 0.4902], ["O", 0.9363, 0.9118, 0.8826], ["Dy", 0.8561, 0.4503, 0.7431], ["O", 0.5898, 0.6568, 0.5735], ["O", 0.5438, 0.9394, 0.5729], ["O", 0.1775, 0.944, 0.5709], ["O", 0.9291, 0.8219, 0.7224], ["O", 0.0345, 0.5888, 0.8714], ["O", 0.1787, 0.9725, 0.9433], ["O", 0.8622, 0.6774, 0.818], ["Dy", 0.0092, 0.6884, 0.6782], ["O", 0.0141, 0.945, 0.7931], ["O", 0.7141, 0.4443, 0.9556], ["O", 0.0922, 0.1509, 0.9778], ["O", 0.9931, 0.7406, 0.9526], ["O", 0.6906, 0.9435, 0.9491], ["Ti", 0.5474, 0.2652, 0.5904], ["O", 0.8508, 0.1074, 0.9407], ["O", 0.6105, 0.2821, 0.8924], ["O", 0.8793, 0.0595, 0.7397], ["O", 0.9288, 0.8516, 0.5712], ["O", 0.3266, 0.1432, 0.7525], ["O", 0.4011, 0.8728, 0.6334], ["Ti", 0.8509, 0.5464, 0.8501], ["O", 0.5111, 0.5811, 0.5054], ["O", 0.7283, 0.598, 0.7503], ["O", 0.821, 0.8731, 0.4655], ["O", 0.9335, 0.6443, 0.6205], ["O", 0.4132, 0.8927, 0.7955], ["Ti", 0.4763, 0.8376, 0.7493], ["O", 0.8361, 0.5823, 0.9042], ["Ti", 0.4854, 0.7437, 0.6112], ["Dy", 0.7398, 0.9445, 0.8846], ["Dy", 0.995, 0.7941, 0.8359], ["O", 0.6326, 0.7032, 0.46], ["O", 0.2566, 0.0934, 0.6625], ["Dy", 0.4148, 0.0771, 0.8147], ["O", 0.6481, 0.6396, 0.985], ["O", 0.9564, 0.36, 0.9602], ["O", 0.3909, 0.7587, 0.5597], ["Dy", 0.1292, 0.2355, 0.6393], ["Ti", 0.0192, 0.9474, 0.7387], ["O", 0.7002, 0.4874, 0.487], ["Ti", 0.9733, 0.3039, 0.8356], ["Ti", 0.5101, 0.2624, 0.6733], ["O", 0.0301, 0.4949, 0.514], ["O", 0.1247, 0.1039, 0.4594], ["O", 0.4717, 0.158, 0.555], ["O", 0.5534, 0.9746, 0.8519], ["Ti", 0.9678, 0.2031, 0.7237], ["O", 0.7719, 0.0405, 0.5348], ["O", 0.4761, 0.7182, 0.9439], ["O", 0.3846, 0.7173, 0.7351], ["O", 0.2402, 0.4754, 0.7637], ["O", 0.4229, 0.3808, 0.6937], ["Dy", 0.3495, 0.0421, 0.602], ["Dy", 0.3452, 0.6181, 0.9071], ["O", 0.6973, 0.109, 0.7818], ["O", 0.313, 0.5242, 0.5678], ["Ti", 0.5302, 0.8186, 0.8418], ["Dy", 0.566, 0.953, 0.6661], ["Dy", 0.7867, 0.2892, 0.9281], ["O", 0.0494, 0.2078, 0.8802], ["O", 0.9976, 0.9638, 0.4989], ["Dy", 0.7724, 0.7232, 0.5936], ["O", 0.4871, 0.1275, 0.6414], ["O", 0.8522, 0.3285, 0.5964], ["Dy", 0.2874, 0.7802, 0.6799], ["Dy", 0.9713, 0.4942, 0.578], ["O", 0.0855, 0.6009, 0.0061], ["O", 0.4875, 0.5, 0.9034], ["O", 0.969, 0.1647, 0.5568], ["O", 0.2256, 0.2576, 0.501], ["Ti", 0.8205, 0.2026, 0.5564], ["Ti", 0.6312, 0.5386, 0.7907], ["O", 0.5778, 0.7394, 0.7924], ["O", 0.2529, 0.1183, 0.8427], ["O", 0.9069, 0.3617, 0.4572], ["O", 0.8441, 0.3545, 0.8657], ["O", 0.8023, 0.2706, 0.7169], ["Ti", 0.8126, 0.3171, 0.6522], ["O", 0.1881, 0.6004, 0.6831], ["O", 0.6996, 0.3978, 0.7835], ["O", 0.6596, 0.1845, 0.976], ["O", 0.6757, 0.1626, 0.5841], ["O", 0.0251, 0.343, 0.7359], ["O", 0.3316, 0.2968, 0.8937], ["O", 0.3993, 0.9393, 0.7104], ["O", 0.1726, 0.9022, 0.7235], ["Dy", 0.398, 0.3395, 0.7599], ["O", 0.7947, 0.1121, 0.8521], ["Dy", 0.6701, 0.2568, 0.8277], ["Ti", 0.8397, 0.0526, 0.8021], ["Dy", 0.2773, 0.3403, 0.5573], ["O", 0.4051, 0.6485, 0.6436], ["Ti", 0.1219, 0.5338, 0.8285], ["Ti", 0.26, 0.0462, 0.7155], ["Ti", 0.205, 0.2444, 0.8659], ["Dy", 0.3107, 0.4798, 0.6434], ["O", 0.0925, 0.1027, 0.7218], ["O", 0.2211, 0.1723, 0.5826], ["O", 0.4034, 0.8537, 0.4655], ["O", 0.0039, 0.5614, 0.7273], ["O", 0.5855, 0.3894, 0.5605], ["O", 0.7957, 0.9051, 0.8118], ["Dy", 0.3393, 0.6391, 0.7965], ["O", 0.8446, 0.4499, 0.6712], ["Ti", 0.2759, 0.6598, 0.5444]]}, "definitions": "The barrier for holes is the channel's valence edge less the insulator's, and that for electrons is the insulator's conduction edge less the channel's. By our own rule, the glass's valence edge passes over one filled level for every 20 anions, which in oxides usually puts it 0.2 to 0.7 eV under the highest, and with nitrogen can put it further. Its conduction edge passes over up to as many empty levels that are spread over fewer than ten atoms.", "notes_on_the_results": {"caveats": ["The channel has next to no gap in this calculation, and any that the real one has would lower the barrier for electrons."]}, "run_times": ["r²SCAN and HSE06 on the channel's crystal in our DFT code (8 atoms): 55 s on 16 vCPUs (Intel Xeon).", "melt, quench and vibrations of the glass with PET-MAD, 6 runs (99 atoms): 981 to 2,025 s each on 4 vCPUs (AMD EPYC, Intel Xeon).", "r²SCAN relaxation of the glass in our DFT code, 6 runs (99 atoms): 337 to 877 s each on 16 vCPUs (Intel Xeon).", "levels of the glass in our DFT code, once with HSE06 and twice with dielectric-dependent PBE0, 6 runs (99 atoms): 221 to 530 s each on 16 vCPUs (AMD EPYC, Intel Xeon).", "melt and quench of the insulator on the channel with PET-MAD, 10 runs (236 atoms): 574 to 1,165 s each on 16 vCPUs (AMD EPYC, Intel Xeon).", "r²SCAN relaxation of the stack in our DFT code, 10 runs (236 atoms): 508 to 1,145 s each on 16 vCPUs (Intel Xeon)."]}